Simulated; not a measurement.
{"formula": "Ti3Zn3O", "space_group": "Fd-3m", "property": "electric field gradients and quadrupole couplings", "method": {"name": "r²SCAN", "program": "dft", "known_error": "In our tests on 74 crystals, 83 quadrupole couplings of various elements lay typically 10% from the measured ones, and within 25% four times in five, though small ones can be far off."}, "notes": ["The gradients are for atoms at rest. Vzz is the tensor's principal value of largest size. A coupling is the size of eQVzz/h, for the isotope's tabulated quadrupole moment Q (Stone, IAEA, INDC(NDS)-0833, 2021). A site's number counts its element's sites in the structure's order."], "caution": "Some of these results are doubtful; see the notes after them.", "structure": {"origin_choice": 2, "cell": {"a": 11.398}, "sites": [["Ti", "48f", 0.4446, 0.125, 0.125], ["Zn", "16c", 0, 0, 0], ["Zn", "32e", 0.2093, 0.2093, 0.2093], ["O", "16d", 0.5, 0.5, 0.5]], "relaxed_in": "r²SCAN", "starting_structure": "a calculated one from the Alexandria database"}, "values": {"sites": {"Ti": {"Vzz_1e21_V_per_m2": -0.95, "asymmetry": 0.58, "isotope": "49Ti", "quadrupole_coupling_size_MHz": 5.69, "highest_NQR_line_MHz": 1.18}, "Zn1": {"Vzz_1e21_V_per_m2": 0.83, "asymmetry": 0.0, "Vzz_axis": "along ⟨111⟩", "isotope": "67Zn", "quadrupole_coupling_size_MHz": 2.45, "highest_NQR_line_MHz": 0.736}, "Zn2": {"Vzz_1e21_V_per_m2": -0.71, "asymmetry": 0.0, "Vzz_axis": "along ⟨111⟩", "isotope": "67Zn", "quadrupole_coupling_size_MHz": 2.08, "highest_NQR_line_MHz": 0.625}, "O": {"Vzz_1e21_V_per_m2": 0.05, "asymmetry": 0.0, "isotope": "17O", "quadrupole_coupling_size_MHz": 0.032, "highest_NQR_line_MHz": 0.01}}}, "ground_state": {"method": "r²SCAN", "program": "dft", "energy_above_hull_meV_per_atom": 0, "magnetic_order": "none"}, "notes_on_the_results": {"notes": ["At Ti and O, a coarser mesh of k-points may change the gradient by up to a quarter, or by 0.04 × 10²¹ V/m² where it is small."]}, "run_times": {"this_property": ["r²SCAN single point with electric field gradients (28 atoms, 7×7×7 k-mesh): 13 s on 16 vCPUs (AMD EPYC).", "r²SCAN single point with electric field gradients (28 atoms, 5×5×5 k-mesh): 16 s on 4 vCPUs (AMD EPYC).", "Together these used 4.5 vCPU-minutes."]}}